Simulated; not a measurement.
{"material": "amorphous La₂Hf₂O₇", "defect": "S in place of O", "method": "These results are calculated by density functional theory, in the hybrid HSE06 unless a key names another functional. The film is modelled by 6 periodic cells, with no surface, which were chosen from 8 for a low energy and a wide gap. First the learned potential PET-MAD-S 1.6 quenched them from the melt at about 80 K/ps, with springs to keep hot anions from pairing. r²SCAN then aged each by keeping whichever of over 100 local disturbances lowered it, and r²SCAN+rVV10 relaxed it to zero stress. Plain r²SCAN then relaxed its atoms once more. Each site is a random O atom of a cell. The film only relaxes about the defect, and isn't melted or annealed with it, so an impurity that was there during growth may be bonded otherwise. Our plane-wave PAW DFT code relaxed each charge at fixed volume and spin, first in r²SCAN (500 eV) from distorted starts and from the neighbouring charges' structures, and then in HSE06 (450 eV) from the best of those, at Γ. Spin–orbit coupling and zero-point motion are left out. Charged cells have Kumagai and Oba's correction, and vertical levels that of Gake et al., both in our own code, with the film's dielectric constants from perturbation theory in r²SCAN, at Γ in one to three of its cells.", "known_error": "In our tests, mostly on vacancies, H and main-group guests in oxides and nitrides, a site's thermodynamic level in HSE06 moved by 0.05 eV in VASP at the same structures (root mean square), by 0.2 in a cell four times as large, and by 0.2 with 60% more starts, which moved a mean of six sites by 0.1. Most hardly moved, and a few by 1 eV or more. Those starts moved HSE06's vertical levels by 0.4 eV, and formation energies in both HSE06 and r²SCAN by 0.2, apart from two sites in Si₃N₄. Where we compared them, HSE06's gaps of such cells lay from about 1.5 eV under measured ones (SiO₂ and AlN) to about 1 over (Nb₂O₅), so whether a level near an edge is in a real film's gap isn't settled.", "check_against_measurements": "In HSE06, eleven vertical levels in amorphous oxides were 0.9 eV from measured absorption, photoemission and detrapping energies (root mean square), which misses our bar of 0.6, though an absorption also has the attraction that these leave out. The error in a change was 1.2 eV, against 2.1 for predicting none. HSE06's thermodynamic levels in two silicate glasses failed against redox potentials in melts: under 80% of pairs were in order, and changes were worse than predicting none. A melt compensates each charge and these cells don't, and the errors follow the defect's charge, by about 1 eV for each unit.", "definitions": "A level is the Fermi level at which two relaxed charges are equal in energy, whatever barrier lies between them. A vertical level keeps the atoms of its first charge, and has no attraction between electron and hole. Each method's edges are its own highest filled and lowest empty levels of the same cell with nothing added. They can be tail states, and they and the film's own traps can lie on the miscoordinated atoms that a fast quench leaves. U is the level at which a charge gains an electron less that at which it loses one. It is given only at sites where every carrier is on or beside the defect, so its mean needn't be the difference of the mean levels. A carrier counts as spread if under about half of it lies in a sphere of 15 atoms' volume. So small a cell can't hold a shallow, hydrogen-like state. A state with no unpaired electron is spin-restricted. Each method has its own state of each charge, which is the lowest that it found, except that one with a spread carrier has to be 0.7 eV lower to count, and one with a carrier trapped elsewhere 0.5 eV. Charges that weren't tried can be lower, as the film itself can trap further carriers. A bond is any contact within 0.45 Å of the covalent radii's sum that no third atom bridges at over 80°. Formation energies have the Fermi level at the method's own valence edge, and exchange atoms with orthorhombic S₈ and O₂ molecules. They leave out what the glass itself gained, where undoing the defect shows a gain. An atom's spin or share is that in its Voronoi cell.", "charges_tried": ["+2", "+1", "0", "−1"], "site": "1 of 6", "place_angstrom": [11.29, 6.77, 0.47], "bonds_of_the_O_that_was_there_in_r2scan": "Hf at 2.08, Hf at 2.13, La at 2.36 Å", "the_host_cells_atoms_by_number_of_bonds_in_r2scan": {"Hf": {"6": 19, "7": 1}, "La": {"5": 1, "6": 3, "7": 10, "8": 6}, "O": {"3": 19, "4": 50, "5": 1}}, "structure_before_relaxing_made_from_the_r2scan_host": {"lattice_angstrom": [[11.608, 0.095, 0.041], [0.098, 11.899, -0.053], [0.039, -0.054, 11.783]], "positions_angstrom": {"Hf1": [2.3, 10.76, 7.06], "Hf2": [0.79, 4.84, 4.9], "Hf3": [5.36, 8.16, 6.42], "Hf4": [9.33, 5.96, 0.59], "Hf5": [12.0, 3.34, 2.04], "Hf6": [7.18, 4.64, 6.72], "Hf7": [10.53, 9.94, 8.45], "Hf8": [11.01, 7.3, 10.28], "Hf9": [6.46, 11.43, 2.83], "Hf10": [2.31, 1.45, 9.1], "Hf11": [8.48, 4.21, 9.74], "Hf12": [7.86, 10.2, 6.38], "Hf13": [11.11, 9.93, 4.59], "Hf14": [5.86, 2.86, 3.51], "Hf15": [9.37, 4.67, 3.54], "Hf16": [5.29, 5.91, 8.94], "Hf17": [5.64, 5.4, 0.43], "Hf18": [10.75, 1.04, 11.01], "Hf19": [11.95, 11.83, 1.99], "Hf20": [5.27, 2.53, 9.49], "La21": [11.95, 7.47, 2.62], "La22": [5.07, 8.8, 0.74], "La23": [3.11, 9.66, 3.96], "La24": [3.27, 1.43, 1.13], "La25": [8.85, 1.22, 4.67], "La26": [11.21, 3.37, 7.79], "La27": [3.75, 5.93, 3.11], "La28": [5.24, 10.35, 9.31], "La29": [2.32, 4.95, -1.04], "La30": [9.91, 7.21, 6.02], "La31": [0.83, 1.23, 5.16], "La32": [8.38, 0.95, 8.76], "La33": [7.75, 7.97, 9.56], "La34": [5.32, 0.71, 6.45], "La35": [3.8, 4.11, 6.44], "La36": [8.78, 10.27, 12.15], "La37": [7.78, 2.22, 0.89], "La38": [1.71, 7.23, 7.32], "La39": [1.63, 10.26, 10.71], "La40": [7.38, 8.02, 3.5], "O41": [5.92, 3.92, 1.78], "O42": [-0.69, 1.63, 12.9], "O43": [8.58, 3.53, 7.79], "O44": [11.54, 5.56, 6.75], "O45": [3.67, 5.67, 0.75], "O46": [4.19, 15.46, 3.96], "O47": [1.38, 4.94, 2.91], "O48": [5.87, 10.18, 6.88], "O49": [4.84, 4.4, 10.46], "O50": [3.82, 1.71, 10.62], "O51": [5.62, 1.35, 1.9], "O52": [7.48, 5.73, 8.66], "O53": [8.1, 0.23, 2.09], "O54": [2.48, 5.85, 5.37], "O55": [5.7, 3.97, 8.1], "O56": [7.17, 2.68, 10.26], "O57": [1.06, -1.17, 5.42], "O58": [7.46, 10.51, 4.42], "O59": [8.72, 0.52, 11.18], "O60": [1.48, 3.27, 9.17], "O61": [9.97, 2.69, 9.98], "O62": [3.13, 11.29, 8.85], "O63": [11.04, 11.21, 0.35], "O64": [1.2, 12.61, 10.5], "O65": [1.77, 3.29, 0.6], "O66": [10.79, 6.0, 4.16], "O67": [0.92, 9.56, 8.04], "O68": [3.4, 5.74, 8.36], "O69": [8.04, 3.09, 3.33], "O70": [9.97, 9.96, 6.36], "O71": [3.36, 8.91, 6.64], "O72": [5.82, 6.83, 1.88], "O73": [8.41, 5.35, 5.27], "O74": [10.23, 4.37, 1.59], "O75": [0.47, -2.08, 2.81], "O76": [10.11, 7.82, 8.42], "O77": [3.9, 2.15, 7.91], "O78": [10.5, -0.09, 9.21], "O79": [8.98, 7.74, 11.55], "O80": [10.99, 9.3, 10.36], "O81": [1.21, 6.81, 9.69], "O82": [12.95, 1.63, 2.8], "O83": [5.53, 7.96, 8.49], "O84": [10.8, 11.91, 3.81], "O85": [3.54, 11.6, 5.65], "O86": [1.33, 0.75, 7.48], "O87": [7.07, 9.62, 1.88], "O88": [7.77, 0.34, 6.58], "O89": [7.76, 4.86, -0.12], "O90": [0.42, 8.12, 5.25], "O91": [6.01, 0.71, 8.83], "O92": [3.73, 9.47, 10.88], "O93": [9.95, 5.5, 10.23], "O94": [1.49, 3.3, 5.99], "O95": [6.71, 9.75, -0.85], "O96": [11.01, 3.4, 4.01], "O97": [6.22, 1.01, 4.32], "O98": [8.61, 6.21, 2.43], "O99": [5.6, 6.07, 6.63], "O100": [8.39, 10.16, 8.48], "O101": [2.1, 11.41, 1.05], "O102": [6.24, 3.32, 5.58], "O103": [7.49, 8.18, 6.09], "O104": [-1.85, 8.52, 3.77], "O105": [2.62, 7.84, 2.62], "O106": [5.87, 6.81, 10.77], "O107": [10.42, 1.79, 6.3], "O108": [4.63, 10.61, 2.49], "O109": [5.01, 8.07, 4.44], "S110": [11.29, 6.77, 0.47]}}, "gap_in_hse06_ev": 5.25, "gap_in_r2scan_ev": 4.15, "levels": [{"charges": "+2/+1", "above_valence_edge_in_hse06_ev": 2.76, "below_conduction_edge_in_hse06_ev": 2.48, "above_valence_edge_in_r2scan_ev": 1.94}, {"charges": "+1/0", "above_valence_edge_in_hse06_ev": 1.02, "below_conduction_edge_in_hse06_ev": 4.22, "above_valence_edge_in_r2scan_ev": 0.41}, {"charges": "0/−1", "above_valence_edge_in_hse06_ev": 5.0, "below_conduction_edge_in_hse06_ev": 0.25, "above_valence_edge_in_r2scan_ev": 3.75, "notes_on_hse06": ["Here the spin changes on the atoms beside the S, and hardly on the S itself."]}, {"charges": "+2/0", "above_valence_edge_in_hse06_ev": 1.89, "below_conduction_edge_in_hse06_ev": 3.35, "above_valence_edge_in_r2scan_ev": 1.17}], "vertical_levels": [{"from_charge": "+1", "to_charge": "+2", "above_valence_edge_in_hse06_ev": -0.22, "below_conduction_edge_in_hse06_ev": 5.47, "notes_on_hse06": ["Here it lies within the valence band."]}, {"from_charge": "+1", "to_charge": "0", "above_valence_edge_in_hse06_ev": 3.12, "below_conduction_edge_in_hse06_ev": 2.13}, {"from_charge": "−1", "to_charge": "0", "above_valence_edge_in_hse06_ev": 4.01, "below_conduction_edge_in_hse06_ev": 1.24}], "u_by_charge_in_hse06_ev": {"+1": -1.74, "0": 3.98}, "states_in_hse06": [{"charge": "+2", "unpaired_electrons": 0, "carriers": "on or beside the defect", "lowest_of_the_charges_tried_at_fermi_levels": "below 1.89 eV", "formation_energy_in_r2scan_ev": 0.71, "correction_included_in_hse06_ev": 0.44, "bonds_of_the_added_S": "O at 1.71, La at 3.09, La at 3.20 Å", "new_bonds_between_anions": ["O105–S110 at 1.71 Å"], "unpaired_electrons_tried_in_either_method": [0, 2], "starts": {"HSE06": 1, "r²SCAN": 12}, "largest_force_ev_per_angstrom": 0.009, "relaxed_positions_of_atoms_that_moved_over_0.15_angstrom": {"Hf4": [9.27, 5.76, 0.72], "La21": [11.7, 7.55, 2.61], "La28": [5.42, 10.48, 9.32], "La39": [1.85, 10.3, 10.79], "O41": [6.12, 3.87, 1.8], "O45": [3.75, 5.17, 0.94], "O62": [3.26, 11.32, 8.78], "O67": [0.91, 9.59, 8.27], "O76": [10.36, 7.77, 8.32], "O79": [10.39, 7.37, 12.32], "O80": [10.14, 9.22, 10.33], "O81": [1.17, 6.82, 9.86], "O92": [4.04, 10.07, 11.05], "O93": [9.81, 5.71, 10.36], "O95": [6.92, 9.61, -0.86], "O98": [8.48, 6.1, 2.49], "O105": [2.62, 7.87, 2.15], "S110": [13.71, 7.78, 0.57]}}, {"charge": "+1", "unpaired_electrons": 1, "carriers": "on or beside the defect", "formation_energy_in_r2scan_ev": 2.64, "correction_included_in_hse06_ev": 0.15, "bonds_of_the_added_S": "Hf at 2.58, La at 2.93, La at 3.00, La at 3.15 Å", "atoms_with_most_spin": [{"atom": "S110", "spin": 0.55}, {"atom": "O81", "spin": 0.39, "from_the_added_atom_angstrom": 2.4, "bonds": "Hf at 2.00, La at 2.48, La at 2.50 Å"}], "other_minima": [{"uncorrected_energy_over_this_in_hse06_ev": 0.3, "unpaired_electrons": 1}], "unpaired_electrons_tried_in_either_method": [1], "starts": {"HSE06": 2, "r²SCAN": 14}, "largest_force_ev_per_angstrom": 0.031, "relaxed_positions_of_atoms_that_moved_over_0.15_angstrom": {"Hf4": [9.21, 5.8, 0.77], "La22": [5.22, 8.81, 0.68], "La28": [5.42, 10.45, 9.32], "La29": [2.41, 4.78, -1.07], "La39": [1.85, 10.37, 10.75], "O45": [3.69, 5.45, 0.83], "O61": [10.02, 2.84, 10.02], "O67": [0.92, 9.57, 8.29], "O74": [10.36, 4.49, 1.59], "O76": [10.32, 7.81, 8.34], "O79": [10.27, 7.45, 12.38], "O80": [10.1, 9.24, 10.33], "O81": [0.88, 6.28, 9.54], "O89": [7.73, 4.72, -0.05], "O92": [4.02, 10.0, 11.04], "O93": [9.64, 5.86, 10.41], "O95": [6.93, 9.61, -0.87], "O98": [8.42, 6.06, 2.54], "O105": [2.5, 7.79, 2.75], "S110": [13.21, 7.68, -0.29]}}, {"charge": "0", "unpaired_electrons": 0, "lowest_of_the_charges_tried_at_fermi_levels": "above 1.89 eV and below 5.00 eV", "formation_energy_in_r2scan_ev": 3.05, "bonds_of_the_added_S": "Hf at 2.52, Hf at 2.59, La at 2.73, La at 2.92 Å", "other_minima": [{"uncorrected_energy_over_this_in_hse06_ev": 0.42, "unpaired_electrons": 0}], "unpaired_electrons_tried_in_either_method": [0], "starts": {"HSE06": 3, "r²SCAN": 11}, "largest_force_ev_per_angstrom": 0.02, "relaxed_positions_of_atoms_that_moved_over_0.15_angstrom": {"Hf8": [10.99, 7.25, 10.08], "La21": [11.99, 7.59, 2.89], "O74": [10.06, 4.22, 1.58], "O79": [9.15, 7.7, 11.54], "O81": [1.12, 6.66, 9.4], "O105": [2.63, 7.85, 2.77], "S110": [11.85, 6.37, 0.46]}}, {"charge": "−1", "unpaired_electrons": 1, "carriers": "on or beside the defect", "lowest_of_the_charges_tried_at_fermi_levels": "above 5.00 eV", "formation_energy_in_r2scan_ev": 6.8, "correction_included_in_hse06_ev": 0.0, "bonds_of_the_added_S": "Hf at 2.51, Hf at 2.58, La at 2.70, La at 2.88 Å", "atoms_with_most_spin": [{"atom": "Hf4", "spin": 0.25, "from_the_added_atom_angstrom": 2.6, "bonds": "O at 2.04, O at 2.05, O at 2.08, O at 2.10, O at 2.40, S at 2.58 Å"}, {"atom": "La21", "spin": 0.19, "from_the_added_atom_angstrom": 2.7, "bonds": "O at 2.36, O at 2.37, O at 2.38, O at 2.58, O at 2.68, S at 2.70, O at 2.86 Å"}], "other_minima": [{"uncorrected_energy_over_this_in_hse06_ev": -0.35, "unpaired_electrons": 1, "carriers": "some trapped elsewhere in the film"}, {"uncorrected_energy_over_this_in_hse06_ev": -0.12, "unpaired_electrons": 1, "carriers": "some trapped elsewhere in the film"}], "unpaired_electrons_tried_in_either_method": [1], "starts": {"HSE06": 4, "r²SCAN": 11}, "largest_force_ev_per_angstrom": 0.024, "relaxed_positions_of_atoms_that_moved_over_0.15_angstrom": {"Hf8": [10.99, 7.25, 10.06], "La21": [11.92, 7.59, 2.85], "O70": [9.97, 10.13, 6.38], "O79": [9.13, 7.69, 11.36], "O81": [1.12, 6.66, 9.35], "O98": [8.47, 6.1, 2.44], "O104": [-1.87, 8.54, 3.95], "S110": [11.92, 6.42, 0.41]}}]}